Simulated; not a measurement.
{"formula": "Sc3GaO6", "space_group": "R-3", "property": "Bader charges", "method": {"name": "r²SCAN, with Bader's analysis of the density", "program": "our DFT code", "known_error": "In our tests on over 100 crystals, our DFT code's and VASP's mean charges of an element differed by 0.01 e in the median, and by about 0.3 e at most, in perchlorates, where our DFT code's match a calculation with all the electrons."}, "notes": ["A Bader charge is not an oxidation state: in a salt it's usually smaller, and in an alloy it also counts how the atoms share the space.", "Our own script averages the atoms' charges, and gives any maximum of the density on a bond between two like atoms of a non-metal or metalloid to those atoms.", "The remaining notes are on the crystal's structure and ground state.", "The gap in r²SCAN is typically 20 to 30% too narrow, by our tests."], "caution": "The crystal's structure or ground state is in some doubt; see the notes after the results.", "structure": {"cell": {"a": 8.772, "c": 10.228}, "sites": [["Sc", "18f", 0.0421, 0.2674, 0.2057], ["Ga", "3a", 0, 0, 0], ["Ga", "3b", 0, 0, 0.5], ["O", "18f", 0.0253, 0.2076, 0.4006], ["O", "18f", 0.0272, 0.1867, 0.8791]], "relaxed_in": "r²SCAN", "starting_structure": "a calculated one from the Alexandria database"}, "values": {"mean_charges_e": {"Sc": 2.1, "Ga": 2.0, "O": -1.38}, "mean_basin_volumes_Å3": {"Sc": 8.6, "Ga": 6.9, "O": 13.5}}, "ground_state": {"method": "r²SCAN", "program": "our DFT code", "energy_above_hull_meV_per_atom": 11, "magnetic_order": "none"}, "notes_on_the_results": {"notes": ["The remaining notes are on the crystal's structure and ground state.", "Learned potentials relaxed some other structures of this formula and put them higher, and DFT didn't calculate them, so one may still be lower."]}, "run_times": {"this_property": ["Our DFT code, r²SCAN single point with Bader charges (20 atoms, 196 k-points): 7 s on 16 vCPUs (AMD EPYC)."]}}